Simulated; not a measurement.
{"formula": "RbNaTl2I4", "space_group": "P2/m", "property": "spin–orbit splittings at the band edges", "method": {"name": "r²SCAN with spin–orbit coupling", "program": "dft", "known_error": "In our tests on 11 semiconductors with no atom heavier than tellurium, r²SCAN's split-off energies were typically 5% under the measured ones (in Carrier and Wei, arXiv:cond-mat/0403409), while its gaps are usually too narrow, and its spin splittings have had only one test against measurement (Sakano et al., arXiv:1205.3005)."}, "notes": ["The bands, and so the gap, were made self-consistent with spin–orbit coupling, with no atom moved.", "The crystal has an inversion, which with time reversal keeps every level twofold, so no band's spins are split.", "Coordinates of k are in the reciprocal axes of the conventional cell.", "The remaining notes are on the crystal's structure and ground state.", "Without spin–orbit coupling, the gap in r²SCAN+rVV10 of a halide of Tl or Pb is typically about 10% too narrow.", "With spin–orbit coupling a gap in r²SCAN+rVV10 is usually too narrow, so it needn't be nearer the real one than the gap without."], "values": {"r²SCAN_gap_without_the_coupling_eV": 3.15, "r²SCAN_gap_with_the_coupling_eV": 2.78, "valence_top_at": "zone-boundary point k = (0, 0, 0.5)", "conduction_bottom_at": "zone-boundary point k = (0, 0, 0.5)", "valence_spin_splitting_meV": 0, "valence_spin_splitting_coefficient_α_eV_Å": 0, "conduction_spin_splitting_meV": 0, "conduction_spin_splitting_coefficient_α_eV_Å": 0}, "structure": {"cell": {"a": 8.498, "b": 4.867, "c": 8.533, "beta": 109.01}, "sites": [["Rb", "1a", 0, 0, 0], ["Na", "1e", 0.5, 0.5, 0], ["Tl", "1f", 0, 0.5, 0.5], ["Tl", "1g", 0.5, 0, 0.5], ["I", "2m", 0.2696, 0, 0.7631], ["I", "2n", 0.2663, 0.5, 0.2471]], "relaxed_in": "r²SCAN+rVV10", "starting_structure": "a calculated one from the Alexandria database"}, "ground_state": {"method": "r²SCAN+rVV10", "program": "dft", "energy_above_hull_meV_per_atom": 37, "magnetic_order": "none"}, "notes_on_the_results": {"notes": ["Without the coupling, neither edge is a threefold level that lies clear of the other bands, so no split-off energy is given."]}, "run_times": {"this_property": ["r²SCAN single point, 2 runs (8 atoms): 14 s (32 k-points) and 33 s (120 k-points) on 4 vCPUs (Intel Xeon).", "r²SCAN single point with band energies, 3 runs (8 atoms, 32 k-points): from 10 s (bands at 10 k-points) to 33 s (bands at 69 k-points) on 4 vCPUs (Intel Xeon), summing to 62 s.", "r²SCAN+SOC single point with band energies (8 atoms, 32 k-points, with a search for the band edges over many further k-points): 13 s on 16 vCPUs (Intel Xeon).", "Together these used 11 vCPU-minutes."]}}